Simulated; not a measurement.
{"material": "amorphous SiO₂/largely crystalline HfO₂ with an oxide layer of 75% Lu and 25% Rb", "family": "dipole layers between amorphous silica and largely crystalline hafnia", "design": {"dopant": "Rb", "codopant": "Lu", "share": 75}, "added_cations_1e14_per_cm2": {"Lu": 5.44, "Rb": 1.81}, "method": "Learned potentials made this structure. NEP89 quenched the two films, and PET-MAD relaxed them, and then, with every mass set to 25 u, melted the middle of the stack at 5000 K, held it at 3200 K for 4.5 ps, cooled it to 1400 K in 9 ps and then to 100 K, and relaxed it. r²SCAN at 500 eV (PAW, Γ point, dipole correction) then relaxed it for up to 12 steps, towards 0.12 eV/Å. Atoms tagged 0 stayed where the potentials put them, and those tagged 2 moved as one body. The undoped stacks' and crystalline oxides' values were calculated beforehand in the DFT code, with the same PAW files. A threshold shift is the vacuum step of a blank, which is the same stack with a layer of HfO₂, less this stack's.", "check_against_measurements": "This method missed its check: for six elements, differences between mean shifts were 0.32 V off, where 0.25 was allowed and predicting no change gives 0.44. That supports a large change's direction, and not its size. The other quantities are unchecked. No measured shift was compared for Lu. No measured shift was compared for Rb.", "limits": "There is no silicon channel, gate metal or fixed charge, and the layer was put at the interface by hand. The potentials have no explicit long-range electrostatics. PET-MAD's energies favour large dipoles more than r²SCAN's do, so it probably exaggerates differences between layers. The slab's free faces can set its gap. The melt's height is fixed by an assumed volume for each oxide, which the added thickness mostly repeats.", "note": "This is one small glass. Its step scatters from glass to glass by 0.6 to 1.2 V, depending on the layer, so only the mean of many is a prediction. A state's shares are as the DFT code divides it among the atoms, and another division would give other shares.", "zero_of_the_shifts": "The blank only adds HfO₂ to HfO₂, which should shift nothing, yet its vacuum step lies 0.26 ± 0.05 V from that of the stack with no layer, for an unknown cause. So the zero of these shifts is unsure by about that much, and those from the blank were mostly more negative than the measured ones.", "threshold_shift_of_all_cells_V": {"mean": -0.663, "standard_error": 0.092, "cells": 127, "mean_from_the_stack_with_no_layer": -0.401}, "r2SCAN": {"vacuum_step_hafnia_less_silica_eV": -0.398, "slab_gap_eV": 3.945, "highest_filled_state_shares": {"O": 0.85, "Si": 0.01, "Hf": 0.01, "Lu": 0.13, "Rb": 0.01}, "lowest_empty_state_shares": {"O": 0.64, "Si": 0.11, "Hf": 0.03, "Lu": 0.17, "Rb": 0.04}, "threshold_shift_V": -1.46, "largest_force_left_eV_per_angstrom": 0.096, "dopants": {"Lu": {"effective_coordination_number": 4.51, "oxygen_bond_angstrom": 2.162, "share_of_its_oxygens_on_Si": 0.43, "share_of_its_oxygens_on_Hf": 0.57}, "Rb": {"effective_coordination_number": 5.45, "oxygen_bond_angstrom": 3.035, "share_of_its_oxygens_on_Si": 0.54, "share_of_its_oxygens_on_Hf": 0.46}}, "Si_O_Si_bridges": 43, "oxygens_on_one_Si": 10, "O_O_bonds": 0}, "structure_from_the_learned_potentials": {"cell_angstrom": [10.5, 10.5, 29.0], "elements": "O O Si O Si O O O O O Si Si O O O O O O O Si O O Si O O O O O Si O O O O Si O Si O Si O O Si O O O Si O O O Si O Si Si Si Si Si O O O O O O O O O Si Si Si Si O Si O Si Hf O O O Hf Hf O O O O O O Hf Hf O O O O O O O O O O O O O O O Hf Hf O O Hf Hf O O Hf Hf O O O Hf O O Hf Hf Hf O Hf O O O O O Hf O O Hf Hf O Hf O O O O Hf Hf O O Hf Hf O O O O Lu Lu Lu Rb O O Lu Rb O O O Lu O Lu", "tags": "000100110111100000111011001101010000010101100100101111111100111110000000112212212121222121111221222222112111122221221122112121122211211112121112111111111111111111", "positions_angstrom": [[3.497, 2.172, 6.258], [4.709, 10.22, 8.585], [0.591, 2.062, 8.62], [7.526, 2.66, 9.39], [2.102, 1.363, 6.268], [1.678, 7.81, 5.16], [7.356, 1.87, 12.561], [0.796, 2.054, 10.196], [9.574, 1.588, 8.276], [8.37, 0.517, 10.571], [6.723, 4.011, 9.767], [0.159, 5.599, 11.982], [5.094, 2.658, 16.043], [1.025, 2.388, 5.603], [9.637, 4.157, 6.351], [4.038, 8.484, 5.812], [7.383, 0.137, 8.227], [5.687, 0.768, 6.418], [4.838, 8.258, 10.732], [4.046, 4.524, 11.289], [10.441, 5.945, 10.326], [10.448, 8.305, 8.893], [4.597, 1.012, 9.568], [7.59, 4.882, 10.9], [1.365, 6.654, 7.541], [8.922, 6.267, 7.972], [8.311, 7.382, 10.27], [2.357, 7.921, 9.816], [2.509, 8.99, 5.918], [5.916, 9.731, 15.417], [2.26, 10.498, 5.393], [3.188, 1.035, 10.316], [4.19, 7.248, 8.189], [8.236, 1.189, 9.095], [9.948, 6.637, 5.625], [6.011, 10.142, 7.559], [7.526, 5.428, 5.931], [3.874, 7.335, 9.785], [5.747, 3.474, 6.333], [4.64, 8.661, 13.362], [4.978, 2.168, 6.872], [9.108, 6.162, 12.532], [0.034, 4.056, 12.556], [4.911, 2.234, 8.516], [9.001, 5.64, 6.48], [6.582, 7.048, 12.243], [5.216, 6.1, 6.293], [1.629, 1.094, 7.816], [7.051, 0.658, 11.575], [0.963, 3.523, 7.98], [5.718, 8.433, 12.096], [9.573, 6.937, 9.316], [4.68, 10.086, 14.383], [2.138, 1.988, 11.116], [7.867, 6.398, 11.49], [5.357, 3.788, 10.62], [2.809, 3.476, 11.168], [1.679, 1.408, 12.526], [6.573, 4.87, 8.386], [2.074, 9.091, 7.471], [3.367, 10.284, 15.328], [5.752, 0.951, 10.663], [6.786, 9.642, 12.151], [1.81, 7.844, 14.937], [6.433, 10.476, 16.759], [6.244, 4.941, 6.779], [4.938, 7.596, 6.821], [1.471, 7.997, 8.466], [6.199, 8.6, 7.093], [1.042, 6.544, 5.942], [1.518, 5.007, 5.658], [0.704, 3.779, 6.378], [10.087, 9.066, 19.481], [2.474, 10.41, 17.984], [6.338, 6.5, 22.025], [9.838, 3.977, 21.835], [6.274, 4.312, 19.687], [8.088, 5.385, 22.317], [8.084, 9.264, 23.771], [5.219, 0.724, 17.597], [6.338, 3.976, 21.833], [8.128, 4.935, 20.164], [2.838, 6.5, 22.026], [8.504, 7.89, 19.685], [4.587, 5.386, 22.317], [1.086, 0.137, 22.303], [8.091, 6.825, 23.837], [4.795, 2.706, 19.947], [9.837, 1.257, 22.017], [4.34, 6.425, 15.752], [4.497, 5.229, 20.184], [7.048, 9.488, 17.852], [5.579, 7.424, 18.89], [4.585, 9.265, 23.774], [4.588, 6.824, 23.84], [1.21, 7.955, 20.058], [6.335, 9.228, 21.821], [4.586, 4.011, 23.786], [9.838, 6.503, 22.015], [4.585, 1.569, 23.831], [9.838, 9.231, 21.819], [6.338, 7.975, 23.407], [4.429, 6.3, 17.667], [4.672, 10.186, 20.124], [2.838, 9.226, 21.82], [9.602, 1.072, 16.266], [9.948, 4.057, 19.526], [1.116, 2.788, 20.026], [6.032, 4.939, 17.762], [1.086, 5.385, 22.316], [9.838, 7.973, 23.402], [1.088, 4.011, 23.788], [1.087, 1.569, 23.834], [9.917, 2.621, 18.052], [2.838, 7.974, 23.408], [2.837, 1.252, 22.015], [10.041, 0.049, 18.071], [2.838, 9.249, 19.588], [9.838, 2.719, 23.415], [6.337, 2.718, 23.413], [2.792, 5.163, 18.13], [1.05, 1.425, 18.573], [8.086, 4.011, 23.789], [1.202, 1.407, 16.25], [2.836, 3.976, 21.832], [1.163, 5.229, 20.198], [10.038, 9.972, 15.302], [4.586, 0.136, 22.301], [1.083, 6.824, 23.837], [6.337, 1.252, 22.019], [5.998, 1.196, 19.456], [2.939, 3.817, 19.715], [8.087, 1.569, 23.835], [1.265, 6.523, 18.584], [1.147, 10.498, 20.154], [6.939, 3.985, 14.561], [9.56, 2.528, 14.786], [1.086, 9.264, 23.773], [3.378, 1.615, 16.438], [8.087, 0.139, 22.302], [7.127, 2.709, 18.768], [0.222, 8.084, 17.742], [6.758, 8.684, 19.74], [2.837, 2.718, 23.411], [7.653, 0.118, 20.17], [10.167, 5.4, 18.116], [4.26, 4.846, 12.85], [2.81, 2.496, 18.142], [1.095, 2.668, 14.056], [1.365, 9.301, 16.271], [3.201, 6.755, 14.024], [8.329, 7.128, 16.673], [2.975, 2.885, 14.86], [1.443, 6.308, 12.579], [5.004, 3.034, 13.977], [0.321, 9.121, 12.684], [4.922, 0.918, 13.551], [2.993, 7.773, 18.192], [7.53, 1.135, 16.361], [8.455, 3.478, 13.254], [3.838, 5.857, 10.399], [6.913, 3.324, 16.593]]}, "structure_after_r2SCAN": {"cell_angstrom": [10.5, 10.5, 29.0], "elements": "O O Si O Si O O O O O Si Si O O O O O O O Si O O Si O O O O O Si O O O O Si O Si O Si O O Si O O O Si O O O Si O Si Si Si Si Si O O O O O O O O O Si Si Si Si O Si O Si Hf O O O Hf Hf O O O O O O Hf Hf O O O O O O O O O O O O O O O Hf Hf O O Hf Hf O O Hf Hf O O O Hf O O Hf Hf Hf O Hf O O O O O Hf O O Hf Hf O Hf O O O O Hf Hf O O Hf Hf O O O O Lu Lu Lu Rb O O Lu Rb O O O Lu O Lu", "tags": "000100110111100000111011001101010000010101100100101111111100111110000000112212212121222121111221222222112111122221221122112121122211211112121112111111111111111111", "positions_angstrom": [[3.497, 2.172, 6.258], [4.709, 10.22, 8.585], [0.591, 2.062, 8.62], [7.541, 2.666, 9.37], [2.102, 1.363, 6.268], [1.678, 7.81, 5.16], [7.363, 1.872, 12.534], [0.812, 2.033, 10.188], [9.574, 1.588, 8.276], [8.403, 0.533, 10.567], [6.741, 4.005, 9.755], [0.248, 5.592, 11.866], [5.311, 2.661, 15.753], [1.025, 2.388, 5.603], [9.637, 4.157, 6.351], [4.038, 8.484, 5.812], [7.383, 0.137, 8.227], [5.687, 0.768, 6.418], [4.929, 8.166, 10.648], [4.037, 4.526, 11.211], [10.473, 5.922, 10.229], [10.448, 8.305, 8.893], [4.609, 1.008, 9.564], [7.641, 4.863, 10.868], [1.365, 6.654, 7.541], [8.922, 6.267, 7.972], [8.334, 7.376, 10.26], [2.369, 7.943, 9.811], [2.509, 8.99, 5.918], [6.031, 9.8, 15.091], [2.26, 10.498, 5.393], [3.204, 1.003, 10.314], [4.19, 7.248, 8.189], [8.236, 1.189, 9.095], [9.948, 6.637, 5.625], [6.011, 10.142, 7.559], [7.526, 5.428, 5.931], [3.867, 7.314, 9.762], [5.747, 3.474, 6.333], [4.659, 8.669, 13.186], [4.978, 2.168, 6.872], [9.198, 6.124, 12.468], [0.156, 4.05, 12.387], [4.911, 2.234, 8.516], [9.001, 5.64, 6.48], [6.654, 7.023, 12.242], [5.216, 6.1, 6.293], [1.629, 1.094, 7.816], [7.066, 0.648, 11.558], [0.963, 3.523, 7.98], [5.794, 8.392, 12.008], [9.58, 6.94, 9.295], [4.74, 10.116, 14.128], [2.156, 1.963, 11.103], [7.925, 6.374, 11.475], [5.378, 3.784, 10.608], [2.837, 3.442, 11.13], [1.692, 1.384, 12.503], [6.573, 4.87, 8.386], [2.074, 9.091, 7.471], [3.458, 10.313, 15.087], [5.804, 0.949, 10.605], [6.852, 9.603, 12.063], [1.852, 7.839, 14.734], [6.575, 10.512, 16.44], [6.244, 4.941, 6.779], [4.938, 7.596, 6.821], [1.471, 7.997, 8.466], [6.199, 8.6, 7.093], [1.042, 6.544, 5.942], [1.518, 5.007, 5.658], [0.704, 3.779, 6.378], [10.237, 9.132, 19.165], [2.632, 10.505, 17.654], [6.506, 6.597, 21.656], [10.006, 4.074, 21.466], [6.441, 4.407, 19.327], [8.256, 5.481, 21.948], [8.252, 9.36, 23.402], [5.368, 0.73, 17.302], [6.506, 4.072, 21.464], [8.294, 5.029, 19.798], [3.006, 6.596, 21.657], [8.652, 7.964, 19.372], [4.755, 5.482, 21.948], [1.254, 0.234, 21.934], [8.259, 6.922, 23.468], [4.953, 2.817, 19.615], [10.005, 1.353, 21.648], [4.524, 6.591, 15.493], [4.656, 5.338, 19.79], [7.241, 9.482, 17.457], [5.66, 7.57, 18.619], [4.753, 9.361, 23.406], [4.756, 6.921, 23.471], [1.364, 8.032, 19.707], [6.503, 9.325, 21.452], [4.754, 4.108, 23.417], [10.006, 6.599, 21.646], [4.753, 1.666, 23.462], [10.006, 9.328, 21.45], [6.506, 8.071, 23.038], [4.586, 6.396, 17.394], [4.825, 10.296, 19.777], [3.006, 9.322, 21.452], [9.691, 1.126, 16.026], [10.102, 4.152, 19.173], [1.272, 2.891, 19.686], [6.224, 5.058, 17.411], [1.254, 5.482, 21.947], [10.006, 8.069, 23.033], [1.256, 4.108, 23.419], [1.255, 1.665, 23.465], [10.036, 2.681, 17.753], [3.006, 8.071, 23.039], [3.004, 1.348, 21.646], [10.195, 0.122, 17.761], [3.006, 9.325, 19.238], [10.005, 2.815, 23.046], [6.505, 2.814, 23.044], [2.94, 5.238, 17.755], [1.202, 1.515, 18.262], [8.254, 4.107, 23.42], [1.331, 1.516, 15.963], [3.004, 4.072, 21.463], [1.324, 5.329, 19.825], [10.17, 10.095, 14.978], [4.754, 0.232, 21.932], [1.25, 6.92, 23.468], [6.505, 1.349, 21.65], [6.149, 1.306, 19.142], [3.091, 3.921, 19.359], [8.255, 1.666, 23.466], [1.411, 6.609, 18.212], [1.315, 10.577, 19.804], [7.042, 4.135, 14.243], [9.605, 2.707, 14.681], [1.254, 9.36, 23.404], [3.57, 1.654, 16.181], [8.255, 0.235, 21.933], [7.277, 2.799, 18.421], [0.33, 8.16, 17.417], [6.925, 8.782, 19.388], [3.005, 2.814, 23.042], [7.817, 0.219, 19.789], [10.336, 5.451, 17.726], [4.289, 4.905, 12.741], [2.982, 2.564, 17.837], [1.213, 2.722, 14.017], [1.472, 9.388, 15.984], [3.289, 6.787, 13.834], [8.5, 7.184, 16.239], [3.161, 2.945, 14.622], [1.533, 6.328, 12.401], [5.168, 3.047, 13.699], [0.398, 9.184, 12.431], [4.942, 0.915, 13.241], [3.124, 7.86, 17.839], [7.645, 1.189, 16.053], [8.573, 3.507, 13.04], [3.783, 5.806, 10.279], [7.125, 3.43, 16.263]]}, "run_times": ["melt and quench of 2 cells with the learned potential PET-MAD, 64 runs (162 atoms): 2,003 to 5,338 s each on 4 vCPUs (AMD EPYC, Intel Xeon).", "r²SCAN relaxation, 128 runs (162 atoms): 145 to 901 s each on 16 vCPUs (AMD EPYC, Intel Xeon).", "HSE06 single point, 4 runs (162 atoms): 586 to 920 s each on 16 vCPUs (AMD EPYC, Intel Xeon)."]}